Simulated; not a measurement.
{"formula": "Ge2Sb2Se5", "space_group": "P-3m1", "property": "refractive index and optical absorption", "method": {"name": "r²SCAN+rVV10 by independent particles, moved to HSE06's gap, without excitons, local fields, phonons or spin–orbit coupling", "program": "dft", "known_error": "In our tests on 54 crystals with direct gaps over 1.2 eV, it missed the refractive index measured below the gap by 3% on average, while Abbe numbers were about a quarter too high, and absorption near the edge was often only half the measured."}, "notes": ["Local fields would lower the index and the absorption most for light polarised perpendicular to its layers. In our tests on four layered semiconductors, that index less the one within the layers was 0.2 to 0.6 too high, so a large birefringence may be half the real one, and a small one many times too small or of the wrong sign. If p, d or f levels of Sb form a band edge, spin–orbit coupling mixes them, which can brighten a weak or forbidden transition, though not one that parity forbids.", "The remaining notes are on the crystal's structure and ground state.", "The ground state's two gaps alone don't show whether spin–orbit coupling has inverted the bands."], "caution": "Some of these results are doubtful; see the notes after them.", "structure": {"cell": {"a": 3.997, "c": 16.174}, "sites": [["Ge", "2d", "1/3", "2/3", 0.0998], ["Sb", "2c", 0, 0, 0.3156], ["Se", "1a", 0, 0, 0], ["Se", "2d", "1/3", "2/3", 0.4114], ["Se", "2d", "1/3", "2/3", 0.8027]], "relaxed_in": "r²SCAN+rVV10", "starting_structure": "a calculated one, made by putting other elements into a structure from the Materials Project or the Crystallography Open Database and relaxing it with the learned potential PET-OMat"}, "values": {"refractive_index_at_long_wavelengths": 5.41, "electronic_permittivity": 29.3, "refractive_index_at_589_nm": 5.65, "refractive_index_at_589_nm_by_polarisation": {"across c": 5.11, "along c": 6.85}, "birefringence_at_long_wavelengths": 0.321, "birefringence_at_589_nm": 1.747, "abbe_number": null, "onset_of_direct_absorption_at_1_per_μm_eV": 0.82, "onset_above_band_gap_eV": 0.35, "onset_of_direct_absorption_at_10_per_μm_eV": 1.21, "direct_absorption_at_589_nm_per_μm": 80, "efficiency_of_an_ideal_solar_cell_0.5_μm_thick_by_direct_absorption_percent": 10.9}, "ground_state": {"method": "r²SCAN+rVV10", "program": "dft", "energy_above_hull_meV_per_atom": 41, "magnetic_order": "none"}, "notes_on_the_results": {"notes": ["Every transition is moved up by 0.15 eV, which makes the least direct gap 0.46 eV, as in HSE06. That is also its band gap.", "The transition across r²SCAN+rVV10's least direct gap, at Γ, is weak: its Kane energy 2|p|²/m is 0.40 eV, as a mean over polarisations (0.00 across c and 1.2 along c). The first transition at that point whose mean Kane energy is 1 eV or more lies 0.57 eV higher.", "Direct absorption that is under 1 per μm, but can still matter in a thick piece, begins at the least direct gap of 0.46 eV.", "The polarisations' onsets lie close together: their spread, from where one reaches 1 per μm to where all do, is 0.01 eV.", "Up to 7 eV, the mean ε₂, smoothed, has a peak of 50 at 2.4 eV.", "Light of 589 nm lies above the direct gap, so the index there is the real part of a complex one, which we haven't tested and which can change fast with the wavelength. The mean index doesn't rise from 656 nm to 486, where it is 6.60 and 4.11, so it has no Abbe number.", "Sunlight (AM1.5G) offers 66.8 mA/cm² above the band gap of 0.46 eV, of which a film 500 nm thick on a mirror, with no reflection at its front, absorbs 57.4. With only the radiative loss of a perfect absorber with that gap, a film's efficiency would be 10.9%.", "Spin–orbit coupling, which is left out, narrows the least direct gap by 0.07 eV, and may move the onsets by as much.", "The onsets share the error of HSE06's gap. In our tests on 27 semiconductors to which it gave under 1 eV, HSE06 missed the measured gap by 0.2 eV on average.", "The remaining notes are on the crystal's structure and ground state.", "In r²SCAN+rVV10, a gap as narrow as this crystal's is often half the real one, or less."]}, "run_times": {"this_property": ["HSE06 single point with band energies (9 atoms, 98 k-points, bands at 3 k-points): 35 s on 16 vCPUs (AMD EPYC).", "r²SCAN+rVV10 single point with independent-particle optics, 2 runs (9 atoms, 225 k-points): 26 s (1 k-point for the optics, 12 empty bands) and 3.5 min (42 empty bands) on 4 vCPUs (AMD EPYC).", "Together these used 25 vCPU-minutes."]}}